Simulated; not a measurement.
{"formula": "NaBa2ReO6", "space_group": "Fm-3m", "property": "phonon spectrum", "method": {"name": "harmonic phonons by finite displacements in r²SCAN", "program": "Our DFT code for the forces and phonopy 4.13 for the interpolation, with our own scripts for the force constants and sums", "known_error": "In our tests of r²SCAN, 11 of 136 crystals with a measured structure had an imaginary mode, and in 7 crystals whose lowest mode was at 20i to 73i cm⁻¹, VASP's lay within 9 cm⁻¹ of it."}, "notes": ["The force constants are from frozen waves at 6 distinct wavevectors, on a superlattice that is at least 16 Å across.", "The LO–TO splitting is from Born charges and ε∞ found by perturbation theory in our DFT code with r²SCAN.", "The zone's boundary is listed only where a wave doubles the cell.", "The dispersion's lines are in the reciprocal axes of the conventional cell, and run from Γ up to the wave that doubles the primitive cell. A point with * is interpolated, which is least sure for the lowest branches, and can make a real mode imaginary. At ζ = 0 the longitudinal modes have their shift for that direction.", "A negative frequency is an imaginary one.", "The values leave out spin–orbit coupling.", "The remaining notes are on the crystal's structure and ground state.", "The gap in r²SCAN is typically 20 to 30% too narrow, by our tests."], "caution": "Some of these results are doubtful; see the notes after them.", "structure": {"cell": {"a": 8.296}, "sites": [["Na", "4a", 0, 0, 0], ["Ba", "8c", 0.25, 0.25, 0.25], ["Re", "4b", 0.5, 0.5, 0.5], ["O", "24e", 0.274, 0, 0]], "relaxed_in": "r²SCAN", "starting_structure": "a measured one from the Crystallography Open Database"}, "values": {"has_imaginary_modes": true, "most_imaginary_frequency_cm-1": -54, "most_imaginary_at": "Γ", "highest_frequency_cm-1": 837, "optical_frequencies_at_gamma_cm-1": [-54, -54, -54, 97, 97, 97, 98, 98, 98, 186, 186, 186, 266, 266, 266, 312, 312, 312, 441, 441, 441, 619, 619, 659, 659, 659, 837], "frequencies_at_zone_boundary_cm-1": {"X": [46, 69, 71, 71, 71, 71, 97, 97, 119, 134, 151, 151, 207, 207, 229, 256, 262, 262, 351, 351, 422, 422, 424, 467, 622, 652, 652, 681, 710, 832], "L": [63, 63, 71, 80, 82, 82, 105, 105, 109, 109, 113, 133, 165, 229, 229, 263, 263, 268, 328, 328, 411, 431, 431, 465, 623, 623, 650, 650, 754, 835]}, "dispersion_cm-1": {"(ζ, 0, 0)": {"ζ = 0": [-54, -54, -54, 0, 0, 0, 97, 97, 98, 98, 98, 139, 186, 186, 186, 266, 266, 278, 312, 312, 419, 441, 441, 441, 619, 619, 659, 659, 749, 837], "ζ = 1/2": [-21, 48, 48, 84, 86, 86, 87, 93, 93, 97, 97, 148, 201, 201, 209, 259, 264, 264, 330, 330, 421, 433, 433, 454, 621, 642, 655, 655, 738, 835], "ζ = 1": [46, 69, 71, 71, 71, 71, 97, 97, 119, 134, 151, 151, 207, 207, 229, 256, 262, 262, 351, 351, 422, 422, 424, 467, 622, 652, 652, 681, 710, 832]}, "(ζ, ζ, 0)": {"ζ = 0": [-54, -54, -54, 0, 0, 0, 97, 97, 98, 98, 98, 139, 186, 186, 186, 266, 266, 278, 312, 312, 419, 441, 441, 441, 619, 619, 659, 659, 749, 837], "ζ = 1/2": [59, 62, 74, 80, 84, 86, 100, 104, 104, 105, 112, 139, 187, 216, 231, 262, 263, 269, 326, 353, 394, 432, 450, 452, 623, 634, 650, 660, 742, 834], "ζ = 1": [46, 69, 71, 71, 71, 71, 97, 97, 119, 134, 151, 151, 207, 207, 229, 256, 262, 262, 351, 351, 422, 422, 424, 467, 622, 652, 652, 681, 710, 832]}, "(ζ, ζ, ζ)": {"ζ = 0": [-54, -54, -54, 0, 0, 0, 97, 97, 98, 98, 98, 139, 186, 186, 186, 266, 266, 278, 312, 312, 419, 441, 441, 441, 619, 619, 659, 659, 749, 837], "ζ = 1/4*": [35, 44, 44, 64, 64, 75, 85, 92, 92, 104, 104, 135, 177, 210, 210, 265, 265, 273, 319, 319, 414, 436, 436, 455, 626, 626, 651, 651, 751, 836], "ζ = 1/2": [63, 63, 71, 80, 82, 82, 105, 105, 109, 109, 113, 133, 165, 229, 229, 263, 263, 268, 328, 328, 411, 431, 431, 465, 623, 623, 650, 650, 754, 835]}}, "density_of_states": {"bin_width_cm-1": 50, "percent_of_modes": [2, 22, 16, 3, 7, 10, 5, 3, 9, 3, 0, 0, 7, 6, 3, 0, 3], "percent_imaginary": 0.4}, "mean_frequency_cm-1": null, "zero_point_energy_meV_per_atom": null, "vibrational_entropy_J_per_K_mol_atoms": null, "isochoric_heat_capacity_J_per_K_mol_atoms": null}, "ground_state": {"method": "r²SCAN", "program": "our DFT code", "energy_above_hull_meV_per_atom": 0, "magnetic_order": "none"}, "notes_on_the_results": {"notes": ["There are imaginary modes at 2 of the 6 wavevectors that were calculated. The lowest calculated mode is 54i cm⁻¹ at Γ. It has 100% of its kinetic energy on O. O moves furthest. So the crystal would distort at 0 K, unless zero-point motion prevents it. Heat can make such a structure stable, which harmonic phonons can't show.", "The optical frequencies at Γ are without the shift of the longitudinal modes, which takes none above the highest.", "The sums over the modes don't count as values, since they need every mode to be real. With every imaginary mode, which is 0.4% of all, taken as a real one of the same size, the sums over the zone give a mean frequency of 302 cm⁻¹, a zero-point energy of 56.2 meV per atom, and at 298 K an entropy of 26.7 and a heat capacity of 20.1 J/(K·mol of atoms). The lowest gap in the spectrum runs from 151 to 165 cm⁻¹."]}, "run_times": {"this_property": ["Our DFT code, r²SCAN single point (10 atoms, 256 k-points): 14 s on 4 vCPUs (AMD EPYC).", "Our DFT code, r²SCAN single point, 24 runs: from 11 s (10 atoms, 256 k-points) to 66 s (40 atoms, 64 k-points) on 16 vCPUs (AMD EPYC), summing to 14 min.", "Our DFT code, r²SCAN DFPT permittivity and Born charges with their ground state (10 atoms, 5×5×5 k-mesh, further k-points of its own for the field's response): 21 s on 4 vCPUs (AMD EPYC).", "phonopy, phonon spectrum and thermal properties from given force constants (10 atoms): 3 s on 4 vCPUs (AMD EPYC).", "phonopy, phonon density of states from given force constants (10 atoms): 3 s on 4 vCPUs (AMD EPYC).", "phonopy, phonon dispersion from given force constants (10 atoms): 3 s on 4 vCPUs (AMD EPYC).", "Together these used 3.8 vCPU-hours."]}}